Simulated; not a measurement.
{"formula": "RbPtSi", "space_group": "Cmce", "property": "optical response and colour of a metal", "method": {"name": "r²SCAN", "program": "dft", "known_error": "In our tests on 21 metals, its reflectance near 633 nm missed the measured one by 4 percentage points in the median, but by 19 to 28 in copper, TiN and AuAl₂, and in an earlier test by 38 in VN."}, "notes": ["The spectrum is that of independent particles, without local fields or spin–orbit coupling. The free electrons' damping isn't calculated, but taken as 0.1 eV. The transitions between bands are smeared by 0.1 eV, and their lifetimes, which would smooth peaks and dips, are left out.", "A reflectance is a flat surface's at normal incidence, and the colour is that of its mirror reflection in daylight. They and ε are means over polarisations. The film is free-standing and has that mean ε, and the sunlight is AM1.5G. The sphere is far smaller than the wavelength, and a value for a range is a mean over photon energy. The dip is the lowest clear local minimum from 390 to 750 nm, and its place is only rough.", "The lowest plasmon is taken as the first energy at which ε₁ rises through zero with an ε₂ under 2, or under 5 if that zero is sharp. The strongest peak of energy loss can lie far higher. Over 8 eV ε₁ often grazes zero, so the plasmon can be many eV wide, and another zero could have counted. Its energy hasn't been tested against measurement."], "values": {"unscreened_plasma_energy_of_free_electrons_eV": 3.19, "least_unscreened_plasma_energy_over_polarisations_eV": 0.46, "polarisation_of_plasmon_and_onset": "along c", "lowest_plasmon_eV": 21.31, "interband_onset_eV": null, "reflectance_percent": {"450 nm": 38, "550 nm": 45, "633 nm": 46, "650 nm": 44}, "permittivity_at_633_nm": {"ε1": -3.8, "ε2": 8.3}, "dip_in_reflectance": {"wavelength_nm": 430, "reflectance_percent": 34}, "interband_ε2": {"0.5 eV": 22, "0.75 eV": 26, "1 eV": 31, "1.25 eV": 14, "1.5 eV": 12, "2 eV": 7.6, "3 eV": 4.0, "5 eV": 2.4}, "plasmonic_quality_−ε1/ε2_at_633_nm": 0.46, "colour_CIELAB": {"L*": 73, "a*": 2, "b*": 8, "C*": 9}, "sunlight_absorbed_by_an_opaque_piece_percent": 52, "daylight_through_a_10_nm_film_percent": 61, "width_of_hyperbolic_range_eV": 0.22, "absorption_of_a_small_sphere_in_water_um2_per_um3": {"400 to 700 nm": 27, "700 to 1350 nm": 4.6}, "mean_interband_ε2_from_800_to_2500_nm": 22}, "structure": {"cell": {"a": 11.442, "b": 7.806, "c": 7.806}, "sites": [["Rb", "8d", 0.1954, 0, 0], ["Pt", "8f", 0, 0.1279, 0.3721], ["Si", "8f", 0, 0.1675, 0.6674]], "relaxed_in": "r²SCAN", "starting_structure": "a calculated one from the Alexandria database"}, "ground_state": {"method": "r²SCAN", "program": "dft", "energy_above_hull_meV_per_atom": 0, "magnetic_order": "none"}, "notes_on_the_results": {"notes": ["The free electrons' plasma energy is 3.19 eV (0.5 along a, 3.8 along b and 3.9 along c). The plasmon is given for light polarised along c, where the crystal conducts best. That polarisation's ε₁ first rises through zero at 4.84 eV, but with an ε₂ of 2.2 that is too damped to count as a plasmon. With such a loss a zero counts only if its width is under a fifth of its energy, and this one's width is 1.85 eV. The lowest zero that is sharp, or has little loss, is the plasmon at 21.31 eV.", "Up to 8 eV, the mean ε₂ of the transitions between bands has local peaks of 32 at 0.9 eV, 4.4 at 3.8 eV and 3.9 at 5.5 eV. For light polarised along c, the ε₂ of the transitions between bands is already over 1 at 0.3 eV, the lowest energy that is looked at, so no onset is given. A clear window, in which it stays under 1 just above the plasmon, is looked for only where the plasmon lies under 5 eV.", "At 633 nm, by axis, ε is 4.4 + 0.56i along a, −8.0 + 12i along b and −7.9 + 12i along c. Depending on the polarisation, it reflects 13% along a, 62% along b and 62% along c, a contrast of 49 points.", "Between 0.5 and 5 eV, a small sphere of it in water absorbs with its most prominent peak at 3.67 eV, where its cross-section for each volume is 67 μm² per μm³ and ε is −1.7 + 3.0i for the polarisation that absorbs most. The sphere's plasmon needs ε₁ near −3.5 and a small ε₂.", "From 1.54 eV to 1.76 eV the crystal is hyperbolic: ε₁ is negative for one polarisation and positive for another, and in both larger in size than ε₂. The loss matters least at 1.64 eV, where ε is 4.2 + 0.97i along a, −13 + 12i along b and −13 + 12i along c. Its lower end is set by the negative ε₁, and just beyond it ε is −16 + 16i along c. Its upper end is set by the negative ε₁, and just beyond it ε is −9.2 + 9.3i along c. The next widest such range is from 2.04 to 2.24 eV."]}, "run_times": {"this_property": ["r²SCAN single point with independent-particle optics (12 atoms, 192 k-points, 96-point k-mesh for the optics, 179 bands, k·p interpolation between the k-points): 1.9 min on 4 vCPUs (Intel Xeon)."]}}